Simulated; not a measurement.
{"property": "how strain changes a hop's barrier", "host": "wurtzite GaN", "formula": "GaN", "defect": "Fe on a site of Ga paired with a vacancy of Ga", "symbol": "Fe_Ga–v_Ga", "method": "Plane-wave PAW DFT, in a supercell of 156 sites with one k-point away from Γ, Gaussian smearing of 0.01 eV and no symmetry, at 0 K and without vibrations, dispersion or spin–orbit coupling. The starts are the lowest form and the highest saddle of the lowest path for long-range travel that a search with elastic bands had found in r²SCAN, without strain and with an older build. That path keeps the vacancy within 4.5 Å of the guest. r²SCAN relaxed the atoms to 0.005 eV/Å without strain, and to 0.01 at each strain of the series. The saddle, to twice those forces, came from a minimum-mode search that tested its curvature and order once but not its ends, and was mostly followed by relaxations across that mode and our own Newton steps along it. HSE06 and PBEsol each moved the atoms again, without strain. Each method has its own lattice and elastic constants, and its cutoff's middle is 570 eV in r²SCAN, 510 eV in HSE06 and 510 eV in PBEsol. Each relaxed cell was searched for lower electronic states, with an open shell's net spin held. A strained one starts from the unstrained structure and magnetic order, so another form may come lower under strain. Dipoles come from the stress less the perfect supercell's, averaged over the defect's own symmetry. Charged formation energies have Kumagai and Oba's correction, with r²SCAN's static permittivity and its slope in the strain. Their dipoles take the band edge's own slope, in place of the program's estimated offset. A barrier is a plain difference of energies.", "known_error": "This kind missed its check against measurements. The main methods missed five measured migration volumes, all small, by 93% of their mean size on average. Only one was in a host with a gap, germanium, where r²SCAN has the right sign but over twice the size. No saddle's anisotropy was checked. A migration volume can depend on the supercell's size, mostly in oxides and Ge. In r²SCAN a larger supercell changed 13 of 77 migration volumes by over 10% and 0.5 Å³, with a median of 19% among those. Ten of them were among the 32 in oxides, and two among the five in Ge.", "definitions": "Strain and stress are positive in tension. The conventional cell's a lies along x and its b in the plane of x and y, and tensors are listed as xx, yy, zz, yz, xz and xy. The elastic dipole is minus the formation energy's slope in the strain, with the atoms' chemical potentials fixed. The relaxation volume is that energy's slope in the pressure, where 1 Å³ is 6.24 meV/GPa. It's the crystal's change of volume at a fixed number of sites. An atom's listed neighbours are only its nearest, and may leave out bonds that are over about a tenth longer. So these volumes and the series leave out the new site that a vacancy's atom may take elsewhere, which its formation volume and enthalpy would include. A charged defect's values depend on where its electrons go, and have the Fermi level tied to the valence band's top unless they name the conduction band. Where a strain splits either edge, dipoles and slopes take its mean. The barrier is the saddle's energy over the lowest form's, which needn't lie beside it, and leaves out the defect's formation. The migration dipole is the saddle's less the mean over the lowest form's orientations, and a positive migration volume means that pressure raises the barrier. Under biaxial strain the crystal is a film on the named plane with a free face, and under uniaxial stress a bar along the named direction with free sides, both by linear elasticity. Slopes are for the printed orientation under each equivalent plane or direction. The series takes at each sign the one that lowers the energy most, as if the defect could turn, and does so for the form and the saddle separately, so it gives the easiest copy of this hop, which needn't be enough for long-range travel. The barrier's slopes hold only while a strain splits the lowest form's orientations by less than kT.", "notes": ["Another saddle on the path lay within 0.15 eV of this one, and could become the highest under strain.", "Another path's top lay within 0.15 eV of this saddle, and could come lower under strain.", "This charge needn't be the stable one at a given Fermi level.", "The series changes the barrier by more than the margin at which the search met another form. No such rival was strained, so at the larger strains this needn't be the barrier to travel.", "Without strain, one such path runs only within one plane, or any equivalent one, and the search found none as low that spreads further.", "All the methods share a supercell and k-point that needn't have the host's symmetry. Where an unpaired electron has nearly equal orbitals to choose from, that can pick one or turn the dipole."], "host_crystal": {"space_group": "P6_3mc", "a_b_c_Å": {"r²SCAN": [3.184, 3.184, 5.184], "HSE06": [3.185, 3.185, 5.178], "PBEsol": [3.183, 3.183, 5.185]}, "volume_per_atom_Å3": {"r²SCAN": 11.38, "HSE06": 11.37, "PBEsol": 11.37}, "bulk_modulus_GPa": {"r²SCAN": 196, "HSE06": 199, "PBEsol": 189}, "elastic_constants_in_r²SCAN_GPa": {"C11": 362, "C12": 133, "C13": 94, "C33": 400, "C44": 98, "C66": 115}, "band_gap_eV": {"r²SCAN": 2.37, "HSE06": 3.22, "PBEsol": 1.89}, "gap_under_pressure_meV_per_GPa": {"r²SCAN": 35.7, "HSE06": 38.6, "PBEsol": 34.9}}, "lowest_form": {"charge": -3, "net_spin_μB": 5, "structure_in_r²SCAN": {"point_group_within_0.04_Å": "m", "in_words": "One Fe has 4 N at 1.84 to 2.05 Å, and lies on a site of Ga, which in the perfect crystal has 4 neighbours at a mean 1.95 Å. A site of Ga, which in the perfect crystal has 4 neighbours at a mean 1.95 Å, is empty, with 4 N at 2.13 to 2.20 Å from its middle. The largest moments, in μB, are 3.85 on Fe, 0.34 on N, 0.14 on N and 0.14 on N.", "nearest_atoms_Å": ["Fe -0.79 0.45 1.27", "N 0.78 -0.45 0.94", "N -2.44 -0.48 0.68", "N -0.80 2.35 0.68", "N -0.83 0.47 3.31", "N 0.79 -2.46 -1.95", "N 2.54 0.55 -1.95", "N -0.97 0.56 -1.96"]}, "Bader_charges_and_volumes_in_r²SCAN": "Fe +1.50 e and 9.8 Å³; the perfect host's Ga +1.67 e and 9.2 Å³; the perfect host's N -1.67 e and 13.6 Å³", "elastic_dipole_eV": {"r²SCAN": [4.2, 4.5, 9.7, -0.1, 0.2, 0.3], "HSE06": [6.1, 6.4, 10.7, -0.1, 0.2, 0.3], "PBEsol": [3.0, 3.3, 9.0, 0.0, 0.1, 0.2]}, "relaxation_volume_Å3": {"r²SCAN": 5.0, "HSE06": 6.3, "PBEsol": 4.3}, "relaxation_volume_with_the_Fermi_level_at_the_conduction_band_Å3": {"r²SCAN": -12.1, "HSE06": -12.3, "PBEsol": -12.5}}, "saddle": {"charge": -3, "net_spin_μB": 5, "structure_in_r²SCAN": {"point_group_within_0.04_Å": "m", "in_words": "One Fe has 4 N at 1.91 to 1.99 Å and 1 Ga at 2.58 Å, and lies 0.19 Å from a site of Ga, which in the perfect crystal has 4 neighbours at a mean 1.95 Å. One Ga lies between the sites, with 1 N at 1.80 Å and 1 Fe at 2.58 Å. A site of Ga, which in the perfect crystal has 4 neighbours at a mean 1.95 Å, is empty, with 4 N at 1.98 to 2.12 Å from its middle. A site of Ga, which in the perfect crystal has 4 neighbours at a mean 1.95 Å, is empty, with 4 N at 1.97 to 2.11 Å from its middle. The largest moments, in μB, are 3.76 on Fe, 0.27 on N, 0.27 on N and 0.16 on N.", "nearest_atoms_Å": ["Fe -1.83 -1.05 -0.06", "Ga 0.39 0.23 0.22", "N 1.65 0.96 -0.84", "N -0.20 -1.80 -0.70", "N -1.67 0.74 -0.70", "N -3.40 -1.96 -0.76", "N -0.05 1.63 1.88", "N 1.40 -0.86 1.89", "N -1.72 -1.00 1.93", "N -0.08 3.79 -0.76", "N 3.25 -1.96 -0.77"]}, "Bader_charges_and_volumes_in_r²SCAN": "Fe +1.43 e and 9.3 Å³; Ga +1.63 e and 9.7 Å³", "elastic_dipole_eV": {"r²SCAN": [2.2, -4.4, 10.0, -1.4, -2.4, 5.8], "HSE06": [4.3, -2.8, 10.5, -1.4, -2.4, 6.2], "PBEsol": [0.7, -5.1, 9.5, -1.3, -2.3, 5.0]}, "relaxation_volume_Å3": {"r²SCAN": 2.1, "HSE06": 3.2, "PBEsol": 1.4}, "relaxation_volume_with_the_Fermi_level_at_the_conduction_band_Å3": {"r²SCAN": -15.0, "HSE06": -15.3, "PBEsol": -15.4}}, "hop": {"largest_moves_between_its_ends": "Ga by (1.6, -2.7, 0.0) Å", "barrier_eV": {"r²SCAN": 2.05, "HSE06": 2.17, "PBEsol": 1.84}, "migration_dipole_eV": {"r²SCAN": [-2.0, -8.7, 0.3, -1.4, -2.4, 5.8], "HSE06": [-1.9, -9.0, -0.2, -1.4, -2.4, 6.2], "PBEsol": [-2.4, -8.1, 0.5, -1.3, -2.3, 5.0]}, "migration_volume_Å3": {"r²SCAN": -2.8, "HSE06": -3.0, "PBEsol": -2.8}, "slopes_of_the_barrier": {"meV_per_%_of_biaxial_strain": {"(0 0 1)": {"r²SCAN": 109, "HSE06": 108, "PBEsol": 108}}, "meV_per_%_of_strain_under_uniaxial_stress": {"[1 0 0], [1 1 0]": {"r²SCAN": -7, "HSE06": -10, "PBEsol": -2}, "[0 1 0]": {"r²SCAN": 125, "HSE06": 131, "PBEsol": 113}}}, "classical_rates_with_an_assumed_prefactor_of_1e13_per_s": {"at_400_°C": {"log10_of_hops_per_s": {"r²SCAN": -2.3, "HSE06": -3.2, "PBEsol": -0.8}, "factor_at_1_GPa_of_pressure": {"r²SCAN": 1.4, "HSE06": 1.4, "PBEsol": 1.4}, "range_of_the_methods_in_decades": 2.4}, "at_1000_°C": {"log10_of_hops_per_s": {"r²SCAN": 4.9, "HSE06": 4.4, "PBEsol": 5.7}, "factor_at_1_GPa_of_pressure": {"r²SCAN": 1.2, "HSE06": 1.2, "PBEsol": 1.2}, "range_of_the_methods_in_decades": 1.3}}}, "agreement_of_the_methods": "Each of the defect's volumes and slopes has 3 methods. Of the 8 that aren't close to zero, they agree on every sign, and their range is a median 9% of the largest size.", "series_in_r²SCAN": {"hydrostatic_pressure": {"volume_change_%": [-1.5, 0.0, 1.5], "pressure_GPa": [3.05, 0.0, -2.84], "lowest_form": {"mean_distance_from_Fe_to_its_4_nearest_N_Å": [1.957, 1.967, 1.976], "mean_distance_from_an_empty_site_of_Ga_to_its_neighbours_Å": [2.117, 2.15, 2.183]}, "saddle": {"mean_distance_from_Fe_to_its_4_nearest_N_Å": [1.932, 1.939, 1.947], "mean_distance_from_an_empty_site_of_Ga_to_its_neighbours_less_any_that_has_left_its_site_Å": [2.019, 2.04, 2.063]}, "barrier_eV": [1.993, 2.047, 2.096]}, "biaxial_strain_on_(0 0 1)": {"strain_%": [-2.0, -1.0, 0.0, 1.0, 2.0], "stress_GPa": [-9.67, -4.67, 0.0, 4.32, 8.31], "volume_change_per_unit_strain": 1.53, "lowest_form": {"mean_distance_from_Fe_to_its_4_nearest_N_Å": [1.944, 1.955, 1.967, 1.979, 1.991], "mean_distance_from_an_empty_site_of_Ga_to_its_neighbours_Å": [2.081, 2.115, 2.15, 2.186, 2.219]}, "saddle": {"mean_distance_from_Fe_to_its_4_nearest_N_Å": [1.927, 1.933, 1.939, 1.946, 1.952], "mean_distance_from_an_empty_site_of_Ga_to_its_neighbours_less_any_that_has_left_its_site_Å": [1.996, 2.018, 2.04, 2.064, 2.088]}, "barrier_eV": [1.818, 1.935, 2.047, 2.152, 2.247]}, "uniaxial_stress_along_[1 0 0]_unless_another_is_named": {"strain_%": [-1.0, 0.0, 1.0], "stress_GPa": [-3.1, 0.0, 2.98], "volume_change_per_unit_strain": 0.52, "lowest_form": {"direction": ["[1 0 0]", null, "[1 1 0]"], "mean_distance_from_Fe_to_its_4_nearest_N_Å": [1.963, 1.967, 1.971], "mean_distance_from_an_empty_site_of_Ga_to_its_neighbours_Å": [2.138, 2.15, 2.162]}, "saddle": {"direction": ["[0 1 0]", null, "[1 0 0]"], "mean_distance_from_Fe_to_its_4_nearest_N_Å": [1.938, 1.939, 1.942], "mean_distance_from_an_empty_site_of_Ga_to_its_neighbours_less_any_that_has_left_its_site_Å": [2.032, 2.04, 2.048]}, "barrier_eV": [1.923, 2.047, 2.037]}}, "run_times": ["r²SCAN relaxation and search for lower states of the perfect supercell, in the DFT code (156 atoms): 181 s on 8 vCPUs (AMD EPYC).", "r²SCAN relaxation and search for lower states, in the DFT code (155 atoms): 375 s on 8 vCPUs (AMD EPYC).", "r²SCAN relaxations and searches for lower states under strain of the perfect supercell, in the DFT code, 5 runs (156 atoms): 207 to 513 s each on 8 vCPUs (AMD EPYC).", "r²SCAN relaxations and searches for lower states under strain, in the DFT code (155 atoms): 2,713 s on 8 vCPUs (AMD EPYC).", "r²SCAN saddle search and search for lower states, in the DFT code (155 atoms): 2,159 s on 8 vCPUs (AMD EPYC).", "r²SCAN saddle searches and searches for lower states under strain, in the DFT code (155 atoms): 2,752 s on 8 vCPUs (AMD EPYC).", "HSE06 relaxation and search for lower states of the perfect supercell, in the DFT code (156 atoms): 30 s on one H200.", "HSE06 relaxation and search for lower states, in the DFT code (155 atoms): 30 s on one H200.", "HSE06 saddle search and search for lower states, in the DFT code (155 atoms): 30 s on one H200.", "PBEsol relaxation and search for lower states of the perfect supercell, in the DFT code (156 atoms): 77 s on 8 vCPUs (AMD EPYC).", "PBEsol relaxation and search for lower states, in the DFT code (155 atoms): 188 s on 8 vCPUs (AMD EPYC).", "PBEsol saddle search and search for lower states, in the DFT code (155 atoms): 192 s on 8 vCPUs (AMD EPYC)."]}